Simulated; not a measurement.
{"formula": "GaAlP2", "space_group": "R3m", "property": "point defect", "of": {"defect": "Ho on Ga's site"}, "method": {"name": "r²SCAN supercell at one k-point, searched from several starting structures in PBEsol, corrected for its size, and set against HSE06's band edges, with the 4f electrons of Ho held in the core, as many as Ho³⁺ has", "program": "VASP 6.6.1, with our DFT code for the band edges and the permittivity, and pydefect 0.10.1 for the correction", "known_error": "This sort of defect wasn't checked systematically, but donors' levels deeper than 0.1 eV were 0.4 eV from measured ones on average, and anion vacancies' 0.6 eV; any level at which the 4f shell of Ho gains or loses an electron is missing, and so is any charge that needs one; formation energies were 0.5 eV off for Schottky and Frenkel pairs, nearly all in halides, and a like calculation of neutral oxygen vacancies was 0.8 eV off."}, "notes": ["Charges from +2 to −4 were calculated, in a supercell of 48 atoms whose images lie 10.2 Å apart. There, at one mean-value k-point, away from Γ, VASP relaxed 20 defect structures with PBEsol, and then, with r²SCAN, the best at each charge that the defect held. A relaxation stops, often at its first step in the second functional, once it is predicted to gain under 4 meV more in the first or 8 meV in the second, and that gain is counted. One that runs out of steps may have up to 50 meV left. The size correction (after Kumagai and Oba) uses a static permittivity of 10.4 to 10.5 by axis.", "The 4f electrons of Ho are held in the core, so any band edge, level or trapping that they would bring is left out.", "The remaining notes are on the crystal's structure and ground state.", "The gap in r²SCAN is typically 20 to 30% too narrow, by our tests."], "caution": "Some of these results are doubtful; see the notes after them.", "structure": {"cell": {"a": 3.866, "c": 18.936}, "sites": [["Ga", "3a", 0, 0, 0], ["Al", "3a", 0, 0, 0.4997], ["P", "3a", 0, 0, 0.125], ["P", "3a", 0, 0, 0.6249]], "relaxed_in": "r²SCAN", "starting_structure": "a guess, made by putting other elements into another crystal's structure, and relaxing or resizing it with learned potentials"}, "values": {"host_band_gap_eV": 2.26, "stable_charges": [0], "transition_levels": [], "formation_energy_with_fermi_level_at_valence_band_top_eV": {"0": 2.39, "-1": 4.96, "-2": 7.81}, "formation_energy_with_fermi_level_in_mid_gap_eV": 2.39, "growth_for_these_energies": {"favours_the_defect": "most", "chemical_potentials_from_elements_at_0_K_eV": {"Ho": -2.7, "Ga": 0.0}, "in_equilibrium_with": ["solid AlP from the Materials Project", "solid HoP from the Materials Project"]}}, "ground_state": {"method": "r²SCAN", "program": "our DFT code", "energy_above_hull_meV_per_atom": 3, "magnetic_order": "none"}, "notes_on_the_results": {"notes": ["Aligned by the mean electrostatic potential, HSE06's valence-band top lies 0.29 eV below r²SCAN's, and its conduction-band bottom 0.09 eV above r²SCAN's, whose gap is 1.89 eV with the supercell's settings. Unless it is said below, a deep level stays put while those edges move, so its depth changes by that edge's shift.", "The defect is neutral at every Fermi level, with no level in the gap. No negative state was found to be stable in the gap (though the crossing (0/−1) lies only 0.31 eV inside the conduction band).", "At a charge of 0, it has 4 P at 2.64 Å, where Ga had 4 P at 2.37 Å.", "These energies put the crystal 3 meV per atom above its competing phases of other formulas, which is within the functional's error, so it is taken as level with them, which narrows the chemical potentials' range or fixes them.", "With the Fermi level at the valence-band top, the formation energy is 11.03 eV at a charge of −3 and 14.53 eV at −4. By these runs those charges are never stable, and in a larger cell the defect may not keep them.", "At a charge of −1 and −2, where it isn't stable, the last carriers may be the band's own, which only so small a cell holds near the defect. An electron that might trap itself beside it wasn't sought. Only the nearest neighbours are listed, so longer bonds may be left out."]}, "run_times": {"this_property": ["Our DFT code, r²SCAN single point (4 atoms, 108 k-points): 4 s on 4 vCPUs (AMD EPYC).", "Our DFT code, HSE06 single point with band energies (4 atoms, 108 k-points, bands at 1 k-point): 13 s on 16 vCPUs (AMD EPYC).", "Our DFT code, r²SCAN single point with band energies (4 atoms, 256 k-points, bands at 4 k-points): 3 s on 4 vCPUs (AMD EPYC).", "Our DFT code, r²SCAN DFPT Γ-point phonons, permittivity and Born charges with their ground state (4 atoms, 196 k-points, further k-points of its own for the field's response): 23 s on 4 vCPUs (AMD EPYC).", "pydefect, finite-size charge corrections, 23 runs: 1 to 3 s each on 4 vCPUs, summing to 41 s.", "Its runs, timed or not, include those on the perfect crystal, and any on an element, but not those behind its hull of competing phases."]}}